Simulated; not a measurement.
{"formula": "SrRuO3", "space_group": "I4/mcm", "property": "surface energy and work function", "of": {"face": "(1 0 1)", "terminations": ["SrO, with O at 0.20 Å beneath it as cut", "O, with Ru at 0.93 Å beneath it as cut"]}, "method": {"name": "r²SCAN on a slab", "program": "dft", "known_error": "In our r²SCAN tests on four faces of Fe and Ni, work functions were 0.25 to 1.0 eV too low, and Fe's mean surface energy matched measurement; other magnets' are untested."}, "notes": ["The slab was started in the crystal's magnetic order, and no other was tried at the face.", "The surface stress is rough: in our test on one face of a metal, it went from 0.8 to 1.9 N/m with the mesh and the thickness.", "The moments are sizes, for each element's outermost atoms, however deep those lie. Each is within a sphere whose radius is about 0.4 of its atom's shortest bond, so a change in that bond at the face changes the value by that alone.", "The cut breaks 29.9 Sr–O (2.56 to 3.04 Å) and 11.2 Ru–O (1.98 to 1.99 Å) bonds per nm², for the two new faces together.", "The slab's two sides differ, so its energy and stress are their means, and any pair of numbers is in the order of the terminations.", "The slab is bare and stoichiometric. A learned potential (PET-OMat) chose its cut and starting positions, from which r²SCAN relaxed it, with its middle held. A reconstruction may have been missed, and no other thickness was tried.", "The remaining notes are on the crystal's structure and ground state.", "A real form can lie above another if it is made at high pressure or temperature. DFT can also misrank two forms, as r²SCAN puts rutile above anatase, and hcp Co above bcc.", "Without a U, r²SCAN can turn an insulating oxide or halide with moments into a metal.", "r²SCAN can give a metal moments that are too large, or that the real one lacks, and can choose the wrong order."], "caution": "Some of these results are doubtful; see the notes after them.", "values": {"mean_surface_energy_J_per_m2": 1.64, "work_function_eV": [2.77, 5.23], "mean_tensile_surface_stress_averaged_over_directions_N_per_m": 0.6, "outer_atoms_move_out_from_slab_middle_A": [{"Sr": -0.09, "O": -0.08}, {"O": 0.67}], "moment_within_spheres_of_topmost_atoms_μB": [{"Ru": 1.04}, {"Ru": 0.12}], "their_moment_within_spheres_in_the_crystal_μB": [{"Ru": 1.12}, {"Ru": 1.12}]}, "measured": ["Measured on SrRuO3 (Pnma): work function 5.3 eV.", "Measured on SrRuO3 (perovskite, Pnma): work function 5.2 eV.", "Measured on SrRuO3 (Pnma): work function 4.95 eV."], "structure": {"cell": {"a": 5.519, "c": 7.965}, "sites": [["Sr", "4b", 0, 0.5, 0.25], ["Ru", "4c", 0, 0, 0], ["O", "4a", 0, 0, 0.25], ["O", "8h", 0.2059, 0.7059, 0]], "relaxed_in": "r²SCAN", "starting_structure": "a calculated one from the Materials Project", "slab": {"atoms": 30, "thickness_A": 13.6, "surface_cell": {"a": 5.52, "b": 5.58, "gamma": 119.7}}}, "ground_state": {"method": "r²SCAN", "program": "dft", "energy_above_hull_meV_per_atom": 6, "magnetic_order": "ferromagnetic"}, "notes_on_the_results": {"notes": ["Relaxing moves O atoms by up to 1.8 Å, so the values are of a face that has rearranged, and may no longer end as it was cut.", "Another cut of this face gives 1.48 J/m².", "Another cut of this face gives 1.57 J/m².", "The remaining notes are on the crystal's structure and ground state.", "The crystal lies 6 meV per atom above another structure of this formula, one from the Materials Project in space group Pnma.", "The Ru ions lie on a symmetry axis and, by a rough count from the net moment, may have their d level partly filled, and no run started from a Jahn–Teller distortion that alternates from ion to ion. So r²SCAN could have missed a gap that needs such a distortion, or an order of the orbitals or charges.", "The ground state leaves out spin–orbit coupling, which is strong on Ru, and can change or remove the moments, and with them the order and any gap."]}, "run_times": {"this_property": ["The learned potential PET-OMat, first guess at the structure, which DFT may not use (10 atoms): 9 s on 4 vCPUs (AMD EPYC).", "The learned potential PET-OMat, screening and relaxations of candidate slabs, 3 runs (at most 96 atoms): from 69 s (1 face) to 3.3 min (12 faces) on 16 vCPUs (AMD EPYC), summing to 6.0 min.", "r²SCAN relaxation in a fixed cell, 5 runs (spin-polarised, cell with vacuum): from 41 s (30 atoms, 49 k-points, 6 steps) to 3.2 min (60 atoms, 28 k-points, 8 steps) on 16 vCPUs, summing to 10 min.", "r²SCAN single point, 10 runs (spin-polarised): from 31 s (10 atoms, 1,700 k-points) to 4.8 min (60 atoms, 60 k-points, cell with vacuum) on 16 vCPUs (AMD EPYC), summing to 19 min.", "Together these used 9.4 vCPU-hours.", "These runs were for 5 cuts of its faces together."]}}